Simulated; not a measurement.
{"formula": "CsCuZrSe3", "space_group": "Cmcm", "property": "refractive index and optical absorption", "method": {"name": "r²SCAN+rVV10 by independent particles, moved to HSE06's gap, without excitons, local fields, phonons or spin–orbit coupling", "program": "dft", "known_error": "In our tests on 54 crystals with direct gaps over 1.2 eV, it missed the refractive index measured below the gap by 3% on average, while Abbe numbers were about a quarter too high, and absorption near the edge was often only half the measured."}, "notes": ["The onsets share the error of HSE06's gap. In our tests on nine compounds of Cu with an early transition metal, HSE06 was usually too wide, by 0.3 eV on average, and in two such oxides of Ag it was within 0.25.", "The remaining notes are on the crystal's structure and ground state.", "r²SCAN+rVV10 puts Cu's and Ag's filled d levels too high, so such a compound's gap is typically 0.6 to 1.1 eV too narrow, and can close."], "caution": "Some of these results are doubtful; see the notes after them.", "structure": {"cell": {"a": 3.902, "b": 15.871, "c": 10.21}, "sites": [["Cs", "4c", 0, 0.2556, 0.25], ["Cu", "4c", 0, 0.534, 0.25], ["Zr", "4a", 0, 0, 0], ["Se", "4c", 0, 0.9418, 0.25], ["Se", "8f", 0, 0.3854, 0.5511]], "relaxed_in": "r²SCAN+rVV10", "starting_structure": "a measured one from the Crystallography Open Database"}, "values": {"refractive_index_at_long_wavelengths": 2.86, "electronic_permittivity": 8.16, "refractive_index_at_589_nm": 3.36, "refractive_index_at_589_nm_by_polarisation": {"along a": 3.66, "along b": 2.67, "along c": 3.65}, "birefringence_at_long_wavelengths": 0.558, "birefringence_at_589_nm": 0.986, "abbe_number": null, "onset_of_direct_absorption_at_1_per_μm_eV": 1.04, "onset_above_band_gap_eV": 0.04, "onset_of_direct_absorption_at_10_per_μm_eV": 2.19, "direct_absorption_at_589_nm_per_μm": 8.1, "efficiency_of_an_ideal_solar_cell_0.5_μm_thick_by_direct_absorption_percent": 29.4}, "ground_state": {"method": "r²SCAN+rVV10", "program": "dft", "energy_above_hull_meV_per_atom": 0, "magnetic_order": "none"}, "notes_on_the_results": {"notes": ["Every transition is moved up by 0.51 eV, which makes the least direct gap 1.00 eV, as in HSE06. That is also its band gap.", "The transition across r²SCAN+rVV10's least direct gap, at Γ, is weak: its Kane energy 2|p|²/m is 0.20 eV, as a mean over polarisations (0.59 along a, 0.00 along b and 0.00 along c). The first transition at that point whose mean Kane energy is 1 eV or more lies 0.75 eV higher.", "Some polarisation reaches 1 per μm at 1.01 eV, and at 1.76 eV all of them do, a spread of 0.75 eV. By axis, it is first reached at 1.01 eV along a, 1.76 eV along b and 1.75 eV along c.", "Up to 8 eV, the mean ε₂, smoothed, has peaks of 1.4 at 1.2 eV, 11 at 3.0 eV and 8.0 at 5.9 eV.", "Light of 589 nm lies above the direct gap, so the index there is the real part of a complex one, which we haven't tested and which can change fast with the wavelength. The mean index rises by 0.2861 from 656 to 486 nm, for an Abbe number of 8.3, which doesn't count, since the crystal absorbs at or near those wavelengths.", "Sunlight (AM1.5G) offers 48.0 mA/cm² above the band gap of 1.00 eV, of which a film 500 nm thick on a mirror, with no reflection at its front, absorbs 44.8. With only the radiative loss of a perfect absorber with that gap, a film's efficiency would be 29.4%. That is as uncertain as the absorption near the edge.", "The shift exceeds the gap that it corrects, so the strength of the absorption near the edge is uncertain."]}, "run_times": {"this_property": ["HSE06 single point with band energies (12 atoms, 81 k-points, bands at 5 k-points): 52 s on 16 vCPUs (AMD EPYC).", "r²SCAN+rVV10 single point with independent-particle optics, 2 runs (12 atoms, 120 k-points): 50 s (1 k-point for the optics, 26 empty bands) and 11 min (68 empty bands) on 4 vCPUs (AMD EPYC).", "Together these used 60 vCPU-minutes."]}}